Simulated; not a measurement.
{"step": "MoCl* → Mo* + Cl*", "covered_by": "Cl*, 8 in the cell, or 7.2 a nm²", "face": "Mo(321)", "about": "Part of a network of reactions for the thermal atomic layer deposition of Mo on itself. The slab was cut from the crystal at rev-vdW-DF2's lattice (a = 3.149 Å), and is 8.2 Å thick, with its lowest 45% of atoms held. It has narrow (110) terraces, between close-packed steps. In rev-vdW-DF2's tests of this slab with Cl, CO and an adatom, a finer k-mesh than the energies' moved an energy of adsorption by up to 0.02 eV (0.9%), a wider cell (where the site was the same) by 0.010 eV (0.5%), and more held layers by 0.007 eV (0.4%), where the percentages are of those energies' mean size.", "method": "Plane-wave PAW DFT in our DFT code. rev-vdW-DF2 made the structures and vibrations, from starts that learned potentials proposed, and r²SCAN+rVV10, optB88-vdW and RPBE are single points on those structures. optB88-vdW is close kin to rev-vdW-DF2, so their agreement shows little. RPBE has no dispersion, so it binds large fragments too weakly, to the slab and to each other. A star marks what is adsorbed. Energies are electronic, with no zero-point energy unless they say so. PET-MAD ran with D3 dispersion. The slab is Mo66, with its lowest 30 atoms held, in a cell of 1.11 nm² by 22.5 Å, with a dipole correction. Its k-mesh is 2×2 shifted for structures and 3×3 for energies, which are extrapolated from a Gaussian smearing of 0.2 eV. Each energy had a search for lower electronic states. rev-vdW-DF2's also tested for a magnet, and the other methods have spin only where it found one. In a bond or a structure the slab's atoms are marked (s) and the layer's (l), and z is from the slab's highest atom under the layer alone. Atoms count as bonded within 1.22 times the sum of their covalent radii plus 0.1 Å, and hollows of different stacking aren't told apart. Wavenumbers are with the slab held still, so by the reduced mass the stretch of a bond to one of its atoms is too low, by up to about half where that atom is much the lighter. The layer is held still too, so the stretch of a heavy atom's bond to one of its light atoms can be several times too low. The layer's copies are spectators, and whatever the equation names is added to them. Every structure has that same count, which stay whole on the slab but are arranged anew, and its energy is taken against the layer alone, as its own search arranged it, which needn't be the lowest way. What is added can squeeze the spectators into the rest of a small cell, which can cost more than on a wide face at this coverage. Only a metal atom that is added, bare or in a complex, may bond to spectators, and not if one of its ligands is their like. Any other bond to one counts as another species, and so as another step. Whether such a layer would form, or last at a process's temperature, isn't tested here. Each reactant and product is at its lowest found, in a cell of its own with the whole layer.", "the_layer_alone_in_rev-vdW-DF2": {"copies_by_their_bonds": {"Cl to 2 Mo": 5, "Cl to 3 Mo": 3}}, "search": "The learned potential PET-MAD began 18 scans and 40 guesses with the bonds half made, tried tops in 64 further arrangements of the spectators, and refined the lowest. Another search began from a low pose of MoCl* that DFT had relaxed, and DFT also tried pulling that apart. DFT tried only the lowest few paths, and a lower one may exist. Moves between sites, of the spectators too, are taken to be faster than the step.", "known_errors": ["Against 15 barriers of small molecules on Ru, Rh, Ir and NiAl, derived from measurements (three are those of functionals that match molecular beams, one of them RPBE), the mean absolute error was 0.41 eV (46% of the mean size) in rev-vdW-DF2, 0.50 (55%) in r²SCAN+rVV10, 0.35 (39%) in optB88-vdW and 0.16 (18%) in RPBE. On average rev-vdW-DF2 put the 7 from the gas 0.56 eV (77%) too low, the 5 splittings on the surface 0.29 eV (31%) too low and the 3 recombinations 0.28 eV (22%) too high. In rev-vdW-DF2, 29 differences between them of over 0.2 eV (0.87 on average) were 58% off, and 86% had the right sign. So rev-vdW-DF2 missed our pass mark (0.2 eV and 25%, with differences under 50% off and 85% right in sign). RPBE met it. Trends between faces are barely tested. No measured case had a halogen, a precursor or a large ligand, or was on Mo or a silicide.", "In all 26 whole reactions that were checked against tabulated enthalpies (of metal halides, carbonyls and RuO₄), all four methods put the way from the gaseous precursor to the film too far uphill, by a mean 1.6 to 1.9 eV a molecule (47% to 57% of the mean size). Their spread doesn't show this error, and how it's shared among the steps is unknown.", "That check is of clean faces. Among spectators only two values were checked, water's binding among O on Ru and CO's barrier to burning among O on Rh (with 0.44 of a layer, against the measured 0.5), and the mean absolute error was 0.18 eV (20% of the mean size) in rev-vdW-DF2, 0.33 (37%) in r²SCAN+rVV10, 0.18 (21%) in optB88-vdW and 0.27 (30%) in RPBE. These are too few for a pass.", "A lower arrangement may exist. A fragment that is no step's reactant has seldom had such a start.", "Of 161 random states and tops on covered faces, a search twice as long from another seed found one lower by over 0.1 eV for 29 (18%), by 1.12 eV at most, and only a higher one for 25. It found one for 1 of the 2 that had none.", "In 14 random cases with no spin in the narrower cells, VASP's r²SCAN+rVV10 gave the saddles' heights over their two ends within 0.008 eV of this program's on average (1.0% of their mean size), and 0.04 eV at worst."], "outcome": "The top is a saddle that was converged on DFT's forces, with a negative curvature along its mode. DFT relaxations from its two sides gave the structures before and after it. Those could stop at 0.05 eV/Å, so either may be a shelf and no true minimum.", "top_above_the_reactants_eV": {"covered": {"rev-vdW-DF2": 0.96, "r²SCAN+rVV10": 1.07, "optB88-vdW": 0.96, "RPBE": 1.2, "range": "0.24 eV, 23% of their mean size (0.11 eV without RPBE)"}, "clean": {"rev-vdW-DF2": 0.25, "r²SCAN+rVV10": 0.3, "optB88-vdW": 0.22, "RPBE": 0.24}}, "rise_of_the_top_from_the_clean_face_eV": {"rev-vdW-DF2": 2.4, "r²SCAN+rVV10": 2.55, "optB88-vdW": 2.53, "RPBE": 3.12, "range": "0.72 eV, 27% of their mean size (0.15 eV without RPBE)", "signs": "agree"}, "rates": {"about": "By transition-state theory, at kT/h over the highest in free energy of the top and the two sides, with no tunnelling, diffusion or count of equivalent paths. Where two fragments meet, a constant is per site, and is to be multiplied by both coverages. The adsorbate's atoms vibrate harmonically on a rigid slab, with imaginary modes and those under 50 cm⁻¹ raised to that, which understates the entropy of what is loosely bound. They leave out the layer's own vibrations and the entropy of its arrangements. The products apart have no energy here, so no rise to them is counted.", "°C": [200, 300, 400], "forward": {"rev-vdW-DF2_zero_point_change_to_the_top_eV": -0.01, "rev-vdW-DF2_prefactor_over_the_top_at_300_°C_per_s": "4.0e+12", "log10_rate_constant_per_s": {"rev-vdW-DF2": [2.5, 4.3, 5.5], "r²SCAN+rVV10": [1.3, 3.3, 4.7], "optB88-vdW": [2.5, 4.3, 5.5], "RPBE": [-0.1, 2.2, 3.7], "range": [2.6, 2.1, 1.8], "range_without_RPBE": [1.2, 1.0, 0.8]}}}, "in_rev-vdW-DF2": {"apart": {"MoCl*": "Mo to 6 Mo; Cl to 1 Mo", "Cl*": "Cl to 2 Mo"}, "along_the_path": {"before": {"eV_against_the_top_on_the_structures_mesh": -0.67, "parting_Mo1–Cl2_Å": 2.6, "bonded": "Mo to 6 Mo; Cl to 2 Mo"}, "top": {"eV_against_the_top_on_the_structures_mesh": 0.0, "parting_Mo1–Cl2_Å": 3.84, "bonded": "Mo to 6 Mo; Cl to 1 Mo"}, "after": {"eV_against_the_top_on_the_structures_mesh": -0.01, "parting_Mo1–Cl2_Å": 3.95, "bonded": "Mo to 6 Mo; Cl to 2 Mo"}}, "at_the_top": {"bonds_to_the_slab_Å": {"Mo1–Mo(s)": [2.43, 2.54, 2.58, 2.91, 2.94, 3.12], "Cl2–Mo(s)": [2.39]}, "bader_charge_e": -0.56, "bader_charges_e": {"Mo1": 0.0, "Cl2": -0.56}, "work_function_eV": {"the_layer_alone": 5.08, "with_it": 4.78}, "wavenumbers_cm-1": "14 93 97 109 210 264", "to_the_nearest_spectators_Å": ["Cl2–Cl(l) 3.28", "Cl2–Cl(l) 3.29", "Mo1–Cl(l) 3.44"], "structure_Å": "Mo1 0.00 0.00 0.52; Cl2 3.12 -2.17 1.05; Mo(s) -1.03 0.25 -1.66; Mo(s) 0.98 -1.69 -1.68; Mo(s) -0.03 2.64 -0.68; Mo(s) 1.94 0.74 -0.94; Mo(s) -3.04 -0.41 -0.08; Mo(s) -1.00 -2.31 -0.01; Mo(s) 3.94 -1.00 -0.86; Cl(l) 1.97 -5.09 2.03; Cl(l) 5.07 -4.81 0.81; Cl(l) 1.12 3.05 1.64"}}, "notes": ["Mo* is bonded to a spectator, which the reactant and the top weren't allowed to be. So the two sides aren't alike, and no energy or rate is taken from the products."], "doubts": ["Some of these results are doubtful; see the notes after them."], "notes_on_the_results": {"doubts": ["In rev-vdW-DF2 4 of 5 starts of MoCl* didn't stay as they were. The lowest of those bonded to a spectator, or changed or pushed off one, 1.15 eV below the given state, which may be short-lived.", "In rev-vdW-DF2 1 of 5 starts of MoCl* on the clean face didn't stay as they were. The lowest of those became Mo* + Cl*, 0.00 eV below the given state, which may be short-lived.", "On a rigid slab the saddle has no imaginary mode, so its lowest one is left out of the rates."]}, "run_times": ["a search for a fragment's layers with the learned potential PET-MAD (84 atoms): 1,745 s on 16 vCPUs (AMD EPYC).", "anneals by molecular dynamics, and relaxations with a learned potential, and not DFT (74 atoms): 164 s on one shared H100.", "relaxations with a learned potential, and not DFT (74 atoms): 1 s on one shared H100.", "rev-vdW-DF2 relaxation of a slab in our DFT code, 5 runs (74 atoms): 88 to 179 s each on 16 vCPUs (AMD EPYC, Intel Xeon).", "rev-vdW-DF2 single point on a slab in our DFT code, with a search for lower electronic states, 4 runs (74 to 76 atoms): 55 to 435 s each on 16 vCPUs (AMD EPYC, Intel Xeon).", "a search for a fragment's poses with the learned potential PET-MAD (68 atoms): 179 s on 16 vCPUs (AMD EPYC).", "a search for a step's saddles with the learned potential PET-MAD, 3 runs (68 to 76 atoms): 320 to 1,149 s each on 16 vCPUs (AMD EPYC, Intel Xeon).", "a search for a fragment's poses among spectators with the learned potential PET-MAD (76 atoms): 184 s on 16 vCPUs (AMD EPYC).", "rev-vdW-DF2 search for a saddle and its ends in our DFT code, with the learned potential PET-MAD choosing the steps, 3 runs (76 atoms): 566 to 1,438 s each on 16 vCPUs (AMD EPYC, Intel Xeon).", "r²SCAN+rVV10 single point on a slab in our DFT code, with a search for lower electronic states, 2 runs (74 to 76 atoms): 127 to 205 s each on 16 vCPUs (AMD EPYC).", "optB88-vdW single point on a slab in our DFT code, with a search for lower electronic states, 2 runs (74 to 76 atoms): 49 to 68 s each on 16 vCPUs (AMD EPYC, Intel Xeon).", "RPBE single point on a slab in our DFT code, with a search for lower electronic states, 2 runs (74 to 76 atoms): 41 to 47 s each on 16 vCPUs (AMD EPYC, Intel Xeon).", "rev-vdW-DF2 force constants of an adsorbate by finite differences in our DFT code (76 atoms): 148 s on 16 vCPUs (AMD EPYC)."]}